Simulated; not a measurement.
{"formula": "Tl2Cu2HfS4", "space_group": "C2/m", "property": "orbital make-up of the electronic states", "method": {"name": "r²SCAN, with Löwdin's projections of the states", "program": "our DFT code", "known_error": "In our tests on 61 crystals, our DFT code and VASP agreed within 0.05 eV on a centre and 1 point on a share nine times in ten, but another choice of orbitals often changes a share by 10 to 60% of itself, and typically moves a centre by 0.1 eV, or by 0.3 for an early metal's d and 0.7 for a metal's p."}, "notes": ["Our DFT code projects the states on free atoms' orbitals, made orthogonal by Löwdin's method, and our own script averages over energy, so counts and shares are approximate.", "A shell's centre is the mean energy of the middle 80% of its filled states, over all its element's atoms, and its marks are the means around their 10% and 90% points. Its count includes its share of the bonds, so a formally empty shell has one too.", "Energies are from the valence-band top, and states are counted down to −12 eV, or −17 for Tl 6s, Tl 6p, Hf 5d and S 3p. A shell may have gaps between its marks, so its centre is a mean and needn't be a level. Weight in a distant band can pull a mark far out, and the centre too.", "The shares of the highest filled and the lowest empty state are means over any states that are degenerate with them. Those within 0.3 eV can differ, since a flatter band nearby can outweigh that state.", "The rest of the states lies in shells that aren't named, such as most elements' outer s, or in no orbital, as between the atoms. Most metals' empty p shells aren't projected on, so their neighbours' counts and shares take in part of that weight.", "These states are calculated without spin–orbit coupling, which would split Hf 5d and Tl 6p.", "The remaining notes are on the crystal's structure and ground state.", "r²SCAN puts Cu's and Ag's filled d levels too high, so such a compound's gap is typically 0.6 to 1.1 eV too narrow, and can close."], "structure": {"cell": {"a": 13.848, "b": 3.763, "c": 7.702, "beta": 108.88}, "sites": [["Tl", "4i", 0.141, 0, 0.5722], ["Cu", "4i", 0.3189, 0, 0.0158], ["Hf", "2a", 0, 0, 0], ["S", "4i", 0.1935, 0, 0.1718], ["S", "4i", 0.4824, 0, 0.2172]], "relaxed_in": "r²SCAN", "starting_structure": "a calculated one, made by putting other elements into a structure from the Materials Project or the Crystallography Open Database and relaxing it with the learned potential PET-OMat"}, "values": {"filled_shells": {"Tl 6s": {"electrons_per_atom": 1.9, "centre_eV": -5.3, "lower_mark_eV": -7.2, "upper_mark_eV": -2.6}, "Tl 6p": {"electrons_per_atom": 0.9, "centre_eV": null, "lower_mark_eV": null, "upper_mark_eV": -1.4}, "Cu 3d": {"electrons_per_atom": 9.7, "centre_eV": -2.42, "lower_mark_eV": -4.2, "upper_mark_eV": -1.0}, "Hf 5d": {"electrons_per_atom": 2.7, "centre_eV": null, "lower_mark_eV": null, "upper_mark_eV": -1.5}, "S 3p": {"electrons_per_atom": 4.8, "centre_eV": -3.73, "lower_mark_eV": -6.0, "upper_mark_eV": -1.0}}, "shares_within_0.3_eV_of_the_valence_band_top_percent": {"S 3p": 51, "Cu 3d": 42, "Hf 5d": 3, "Tl 6p": 2, "the rest": 2}, "shares_within_0.3_eV_of_the_conduction_band_bottom_percent": {"Hf 5d": 53, "Tl 6p": 23, "S 3p": 9, "Cu 3d": 4, "the rest": 10}, "shares_of_the_highest_filled_state_percent": {"S 3p": 57, "Cu 3d": 41, "Tl 6p": 1, "the rest": 1}, "shares_of_the_lowest_empty_state_percent": {"Hf 5d": 67, "Tl 6p": 12, "S 3p": 7, "Cu 3d": 3, "the rest": 12}}, "ground_state": {"method": "r²SCAN", "program": "our DFT code", "energy_above_hull_meV_per_atom": 5, "magnetic_order": "none"}, "notes_on_the_results": {"notes": ["Part of Tl 6p lies far down, among the s bands, which pull its lower mark down to −13.7 eV, and can pull its centre too, which comes out at −5.76 eV, so neither is given as a value.", "Part of Hf 5d lies far down, among the s bands, which pull its lower mark down to −12.1 eV, and can pull its centre too, which comes out at −4.62 eV, so neither is given as a value."]}, "run_times": {"this_property": ["Our DFT code, r²SCAN single point with density of states (9 atoms, 256 k-points, 1,800-point k-mesh for the density of states): 31 s on 16 vCPUs (Intel Xeon)."]}}